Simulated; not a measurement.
{"formula": "CaCuP2O7", "space_group": "P2_1/c", "property": "the electronic and static permittivities, Born charges and optical vibrations at Γ", "method": {"name": "the dielectric response, starting from the crystal as relaxed in r²SCAN0", "program": "our DFT code", "run_in": "r²SCAN, with HSE06's ε∞", "as_run": ["A magnet's response isn't set up here in r²SCAN0, so the crystal was relaxed again in r²SCAN. Its cell is then 1.0% larger, and its gap on the k-mesh is 1.57 eV."], "in_general": "Perturbation theory gives the electronic permittivity and, except in most magnets, the Born charges. Where it can't take the ground state's functional, another stands in. Harmonic vibrations give the ions' part. Against measurements, r²SCAN's electronic permittivity was typically 5% off (HSE06's 2%), at worst 31% high or 66% low, and the top frequency 3%. Across 120 crystals, r²SCAN's static permittivity was typically 4% off below 20, and 21% above. Our DFT code gives the electrons' response and force constants. A repeat uses VASP. Our own scripts take slopes where runs give only forces or Berry phases, impose symmetry and sum rules, find the modes, and apply Gonze and Lee's formulas.", "caveats": ["Our DFT code calculated the vibrations at Γ and the Born charges in r²SCAN, from the forces and the Berry phases with atoms moved, for the relaxed crystal, in its magnetic order. Perturbation theory here doesn't take that functional with spin, so the electronic permittivity is HSE06's, on the same structure. In our tests HSE06's electronic permittivity was 5% below the measured one in MnO, and 7 to 25% below PBEsol+U's in four oxides."]}, "notes": ["A magnet's response isn't set up here in r²SCAN0, so the crystal was relaxed again in r²SCAN. Its cell is then 1.0% larger, and its gap on the k-mesh is 1.57 eV.", "Our DFT code calculated the vibrations at Γ and the Born charges in r²SCAN, from the forces and the Berry phases with atoms moved, for the relaxed crystal, in its magnetic order. Perturbation theory here doesn't take that functional with spin, so the electronic permittivity is HSE06's, on the same structure. In our tests HSE06's electronic permittivity was 5% below the measured one in MnO, and 7 to 25% below PBEsol+U's in four oxides."], "structure": {"cell": {"a": 5.198, "b": 8.018, "c": 13.226, "beta": 111.51}, "sites": [["Ca", "4e", 0.0136, 0.1789, 0.2251], ["Cu", "4e", 0.313, 0.6401, 0.6106], ["P", "4e", 0.3274, 0.2021, 0.0161], ["P", "4e", 0.414, 0.0276, 0.6653], ["O", "4e", 0.1148, 0.188, 0.904], ["O", "4e", 0.1836, 0.0444, 0.7076], ["O", "4e", 0.2519, 0.1021, 0.0994], ["O", "4e", 0.3144, 0.1067, 0.5478], ["O", "4e", 0.3269, 0.6209, 0.7651], ["O", "4e", 0.3755, 0.6655, 0.4723], ["O", "4e", 0.495, 0.6496, 0.1546]], "relaxed_in": "r²SCAN0", "starting_structure": "a measured one from the Crystallography Open Database"}, "values": {"electronic_permittivity": "2.83 (in HSE06, on the structure from r²SCAN)", "static_permittivity": 7.7, "refractive_index": "1.683 (in HSE06, on the structure from r²SCAN)", "birefringence": "0.059 (in HSE06, on the structure from r²SCAN)", "lowest_optical_vibration_at_Γ_in_cm⁻¹": "79 (in r²SCAN)", "highest_vibration_at_Γ_without_the_longitudinal_shift_in_cm⁻¹": "1200 (in r²SCAN)", "highest_vibration_at_Γ_with_the_longitudinal_shift_in_cm⁻¹": 1217}, "notes_on_the_results": {"notes": ["Electronic permittivity ε∞, with the ions held: 2.90 along b, and from 2.70 to 2.89 in the plane of a and c, with a mean of 2.83. Well below the gap and above the vibrations, the mean gives a refractive index of 1.683, and the birefringence is 0.059.", "Born charges in e, as means over directions, with their range over an element's sites: Ca +2.57, Cu +2.06, P +3.62 to +3.69, O −1.84 to −1.63.", "Static permittivity, with the ions free and the cell held: 7.89 along b, and from 7.14 to 7.94 in the plane of a and c, with a mean of 7.66. Of the 4.83 that the ions add to the mean, 1.02 comes from the vibration at 181 cm⁻¹ (kinetic energy 52% Ca, 32% O and 10% Cu). The lowest vibration that adds 0.1 or more is at 116 cm⁻¹ (44% Ca, 41% O and 11% Cu), and adds 0.21. The polar vibrations' mean frequency, weighted by what each adds and taken over inverse squares, is 210 cm⁻¹.", "Optical vibrations at Γ, without the longitudinal shift, run from 79 to 1200 cm⁻¹, and number 129. The lowest one's kinetic energy is 38% O, 24% Cu, 19% Ca and 18% P, and the highest one's 57% O and 43% P. With the field that a long polar wave brings, the highest frequency in any direction is 1217 cm⁻¹.", "For comparison, the crystal was relaxed again and calculated wholly in PBEsol, with a U of 7 eV on Cu. Its volume there is the same. That gives a mean electronic permittivity of 3.25 and a static one of 8.44, with the lowest vibration at 78 cm⁻¹."]}, "run_times": {"this_calculation": ["Our DFT code, r²SCAN single point, 2 runs (44 atoms, spin-polarised): 29 s (24 k-points) and 40 s (72 k-points) on 16 vCPUs.", "Our DFT code, r²SCAN relaxation (44 atoms, 24 k-points, spin-polarised, 7 steps): 78 s on 16 vCPUs (Intel Xeon).", "Our DFT code, r²SCAN single point with band energies, 2 runs (44 atoms, 72 k-points, spin-polarised): 77 s (bands at 66 k-points) and 98 s (bands at 79 k-points) on 16 vCPUs (AMD EPYC).", "Our DFT code, r²SCAN finite-difference Γ-point phonons with their ground state (44 atoms, 30 k-points, spin-polarised): 88 min on 16 vCPUs (AMD EPYC).", "Our DFT code, r²SCAN single point with Berry-phase polarisation, 67 runs (44 atoms, 72 k-points, spin-polarised): 4.0 to 13 min each on 16 vCPUs, summing to 7.0 h.", "Our DFT code, HSE06 single point (44 atoms, 12 k-points, spin-polarised): 2.8 min on 16 vCPUs (AMD EPYC).", "Our DFT code, HSE06 DFPT permittivity and Born charges with their ground state (44 atoms, 12 k-points, spin-polarised): 26 min on 32 vCPUs (AMD EPYC).", "Our DFT code, PBEsol+U single point, 3 runs (44 atoms, spin-polarised): from 20 s to 61 s (both of those: 24 k-points) on 16 vCPUs, summing to 1.9 min.", "Our DFT code, PBEsol+U search for the lowest filling of the orbitals (44 atoms, 6 k-points, spin-polarised, light settings): 25 s on 4 vCPUs (AMD EPYC).", "Our DFT code, PBEsol+U relaxation (44 atoms, 24 k-points, spin-polarised, 8 steps): 74 s on 16 vCPUs (AMD EPYC).", "Our DFT code, PBEsol+U single point with band energies, 3 runs (44 atoms, 72 k-points, spin-polarised): from 47 s (bands at 24 k-points) to 1.9 min (bands at 79 k-points) on 16 vCPUs, summing to 3.8 min.", "Our DFT code, PBEsol+U DFPT Γ-point phonons, permittivity and Born charges with their ground state (44 atoms, 30 k-points, 48-point k-mesh for the field's response in a reduced basis, spin-polarised): 3.3 h on 16 vCPUs (Intel Xeon).", "Together these used 207 vCPU-hours."]}}